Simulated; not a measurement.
{"property": "XPS core-level shifts at a defect", "host": "silicon", "formula": "Si", "space_group": "Fd-3m", "defect": "an interstitial C next to an interstitial N", "symbol": "C_i–N_i(-1)", "charge": -1, "series": ["Core-level shifts of N in silicon", "Core-level shifts of C in silicon", "Core-level shifts of the host's atoms around an interstitial guest next to an interstitial N in silicon"], "method": "Every value is calculated by DFT, and not measured, in the plane-wave PAW program VASP 6.6.1. The cell has 216 sites, on a lattice from r²SCAN in our DFT code, with one mean-value k-point, a cutoff of 410 eV and the PAW files C, N and Si_GW. The start is the lowest state of this charge in an earlier search of many sites, shapes and spins, in r²SCAN and HSE06. Its relaxation is in the meta-GGA r²SCAN, as a closed shell. That state's bonds, charges and core levels are used to choose at most three atoms, within 5.5 Å of the defect. On that structure, r²SCAN, the screened hybrid HSE06 and the GGA PBEsol give each one's binding energy as the difference of two total energies (ΔSCF), without and with a whole core hole. Its electron leaves the cell, the valence electrons relax, and the atoms and the other core electrons are held. The hole has no spin, and there is no spin–orbit coupling. Such an energy holds a constant of the PAW file, so only its shift is given, from a reference in the same supercell. Our own code aligns each cell with the perfect one by its far atoms' core levels, and takes out the potential of a charged defect's images, as Kumagai and Oba's point charges (Phys. Rev. B 89, 195205) in the crystal's calculated static permittivity. The warm-ups start from neutral atoms' density, which in a charged cell draws a harmless warning from VASP's mixer (BRMIX).", "definitions": "A positive shift is to a higher binding energy. It's that between two peaks of one sample, with one Fermi level, in the limit of few defects. A defect that moves the Fermi level also moves all the peaks together, which isn't counted. A charged defect's own potential is counted, with no screening by free carriers or by a nearby defect of the other sign. The initial-state part is from the Kohn–Sham core level in the ground state, and the screening part is the rest, which is negative where the electrons screen the hole better than at the reference. The final state is the one that an SCF with a closed shell reached, and there are no satellites, widths or intensities. Few atoms lie beside a dilute defect, so a shift doesn't show that its peak could be seen. A small v is a vacancy.", "lab_check": "This method missed its lab check, whose mark was a mean miss of 25%. On 36 shifts of a host's atom with one or two known bonds changed, r²SCAN's mean miss was 0.63 eV, or 56% of the measured shifts' mean size (59% in HSE06 and 52% in PBEsol). Of the 34 that were measured at 0.3 eV or more, it gave 33 the right sign and 1 almost no shift, but it gave the smaller shift of Si–H in silicon the wrong sign. All are lines of O, C, Si, Ge or As, so no metal's line was checked, and none was measured at a lone defect in a bulk crystal. They are of the same bond at a surface, at an interface or in a film, where its strain, screening and charge differ. Our shift was too large in 13 of the 14 where our defect was charged (mostly O–H), and too small in 15 of the 22 where it was neutral. On 6 shifts between two forms of a guest, mostly in heavily doped or implanted samples, r²SCAN's mean miss was 2.55 eV (89%), with every sign right. Most of that miss is from two shifts in SiO₂ between forms of opposite charge, which it made about 2.5 times too large.", "known_error": "In our tests in r²SCAN, a cell about twice as large moved 35 shifts at 16 charged defects by a mean 0.02 eV (1.5% of their mean size) and at most 0.08, and 12 shifts at 6 neutral ones by a mean 0.04 eV (6%) and at most 0.15, at a deep defect in silicon. A cutoff of 600 eV with harder PAW files for the light elements moved 20 shifts by a mean 0.01 eV (0.7%). Like atoms' core levels in the perfect cells differ by up to 0.04 eV, and mostly by under 0.01, so a shift of under 0.1 eV means little. Searching 61 defects again, with three times the random moves, found a lower state at 7 of their 183 stable charges (4%).", "notes": ["With one k-point, atoms that should be alike beside a deep defect in silicon can differ in their places and shifts, and the most shifted of them is the one given. ", "In our tests on a few gas molecules, the frozen core of this PAW file for Si made Si 2p shifts about 10% larger than all-electron ΔSCF's in PySCF with bonds to F or Cl, and about 20% with bonds to O."], "lines": [{"line": "N 1s", "atom": "N1", "which": "the defect's own N", "neighbours_in_r²SCAN": "3 Si at 1.71 to 1.78 Å", "against": "the line of N_Si(-1) in the same crystal", "shift_eV": {"r²SCAN": -0.68, "HSE06": -0.75, "PBEsol": -0.61}, "agreement_between_methods": "The three methods agree on the sign. They span 0.14 eV, or 21% of their mean size.", "parts_in_r²SCAN_eV": {"initial_state": -1.11, "screening": 0.43}, "alignment_and_images_included_in_r²SCAN_eV": 0.06, "reference_sites_in_r²SCAN": [{"neighbours": "3 Si at 1.83 Å"}]}, {"line": "C 1s", "atom": "C2", "which": "the defect's own C", "neighbours_in_r²SCAN": "3 Si at 1.77 to 1.80 Å", "against": "the line of C_Si(0) in the same crystal", "shift_eV": {"r²SCAN": -3.3, "HSE06": -3.46, "PBEsol": -3.01}, "agreement_between_methods": "The three methods agree on the sign. They span 0.45 eV, or 14% of their mean size.", "parts_in_r²SCAN_eV": {"initial_state": -3.27, "screening": -0.03}, "alignment_and_images_included_in_r²SCAN_eV": -0.15, "reference_sites_in_r²SCAN": [{"neighbours": "4 Si at 2.01 to 2.02 Å"}]}, {"line": "Si 2p", "atom": "Si4", "which": "the Si whose bonds the defect changes most, or one of several such, which is on or near a site of its own, 1.7 Å from the nearest part of the defect", "neighbours_in_r²SCAN": "1 N at 1.74 Å, 1 C at 1.80 Å and 3 Si at 2.31 to 2.45 Å", "against": "the line of Si in the perfect crystal", "shift_eV": {"r²SCAN": -0.14, "HSE06": -0.22, "PBEsol": -0.16}, "agreement_between_methods": "The three methods agree on the sign. They span 0.08 eV, or 46% of their mean size.", "parts_in_r²SCAN_eV": {"initial_state": -0.49, "screening": 0.35}, "alignment_and_images_included_in_r²SCAN_eV": -0.18, "reference_sites_in_r²SCAN": [{"neighbours": "4 Si at 2.36 Å"}]}], "structure_in_r²SCAN": {"shape": "One N lies between the sites, with 3 Si at 1.71 to 1.78 Å. One C lies between the sites, with 3 Si at 1.77 to 1.80 Å. Those two atoms are 2.57 Å apart. Of the host's other atoms, these have drawn apart: Si–Si from 2.36 to 3.21 Å and Si–Si from 2.36 to 3.14 Å.", "largest_force_eV_per_Å": 0.02, "triplet_above_the_closed_shell_at_this_structure_and_k_point_eV": 0.52, "nearest_and_most_shifted_atoms": {"columns": "atom, x, y and z (Å from the defect's middle), and initial-state shift (eV; C 1s, N 1s and Si 2p) from its own site in the perfect crystal, or for one of the defect's own atoms from its reference", "rows": ["N1 0.850 -0.840 -0.466 -1.11", "C2 -0.850 0.840 0.466 -3.27", "Si3 2.010 -2.003 -0.955 -0.04", "Si4 0.332 -0.343 1.123 -0.49", "Si5 -2.054 2.048 0.927 -0.68", "Si6 -0.306 0.324 -1.145 -0.47", "Si7 -3.492 0.703 2.152 -0.52", "Si8 -0.703 3.488 2.147 -0.51", "Si9 3.498 -0.690 -2.175 -0.42", "Si10 0.695 -3.491 -2.173 -0.42", "Si11 2.078 0.737 2.195 -0.61", "Si12 -0.740 -2.082 2.200 -0.63", "Si13 -2.032 -0.780 -2.235 -0.58", "Si14 0.790 2.040 -2.241 -0.60", "Si15 -2.109 -0.677 3.484 -0.35", "Si16 0.678 2.109 3.481 -0.34"]}, "references": {"C_Si(0)": "One C lies on a 4-fold site of Si, with 4 Si at 2.01 to 2.02 Å.", "N_Si(-1)": "One N lies 0.76 Å from a 4-fold site of Si, with 3 Si at 1.83 Å."}, "primitive_cell_Å": ["0.0000 2.7221 -2.7221", "-2.7221 -2.7221 0.0000", "0.0000 2.7221 2.7221"], "supercell_matrix": [[-3, -6, -3], [-3, 0, 3], [-3, 0, -3]], "nearest_image_Å": 16.3}, "run_times": ["r²SCAN relaxation in VASP, with core levels and a triplet's single point, 2 runs (216 to 218 atoms): 1,553 to 2,019 s each on 16 vCPUs (AMD EPYC).", "r²SCAN relaxation of the perfect cell in VASP, with core levels and Bader charges (216 atoms): 645 s on 16 vCPUs (AMD EPYC).", "r²SCAN relaxation in VASP, with core levels, a triplet's single point and Bader charges (216 atoms): 1,351 s on 16 vCPUs (AMD EPYC).", "r²SCAN single point in VASP, and its Bader charges in critic2 (216 atoms): 600 s on 16 vCPUs (AMD EPYC).", "r²SCAN single points without a core hole and with each, in VASP, from a semilocal warm-up, 4 runs (216 to 218 atoms): 972 to 4,304 s each on 16 vCPUs (AMD EPYC).", "HSE06 single point without a core hole, in VASP, from a semilocal warm-up, 4 runs (216 to 218 atoms): 1,360 to 2,039 s each on 16 vCPUs (AMD EPYC, Intel Xeon).", "HSE06 single point with a core hole, in VASP, from a semilocal warm-up, 6 runs (216 to 218 atoms): 1,426 to 3,182 s each on 16 vCPUs (AMD EPYC, Intel Xeon).", "PBEsol single points without a core hole and with each, in VASP, from a semilocal warm-up, 4 runs (216 to 218 atoms): 415 to 1,484 s each on 16 vCPUs (AMD EPYC).", "PBEsol single point without a core hole, in VASP, from a semilocal warm-up (216 atoms): 205 s on 16 vCPUs (AMD EPYC)."]}